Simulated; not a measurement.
{"subject": "a clean grain boundary", "material": "Ru (hcp)", "boundary": "(20-25)[1-210] symmetric tilt boundary", "method": "Plane-wave PAW DFT in our DFT code, at 0 K, without vibrations or spin–orbit coupling. The cell is a periodic bicrystal of 72 atoms, with two equivalent boundaries about 13 Å apart. r²SCAN relaxed its atoms (to 0.01 eV/Å, from a shaken start in place of the program's test for saddles) and its third vector, with the other two held at r²SCAN's bulk lattice. The boundary's energy is the bicrystal's excess over the perfect crystal, on the same k-points in the plane. The work of separation is the energy to part one boundary into two faces in the same repeat, so it has no plastic work and no larger reconstruction. The faces are as the cut leaves them, and may keep part of the boundary. r²SCAN relaxed the faces on a coarser mesh, and their energy is on the bicrystal's. The values in PBEsol and RPBE are single points on r²SCAN's structures, scaled evenly to each method's own bulk volume. The bicrystal's mesh has 96 k-points, a Gaussian smearing of 0.15 eV is extrapolated to none, and the smooth cutoff's middle is 450 eV in r²SCAN, 450 eV in PBEsol and 450 eV in RPBE. The search for lower electronic states was on for these energies.", "search": "Potentials only proposed the structures. 5,136 trials, many with annealing, varied the grains' slide and the boundary's number of atoms, in repeats of up to 2 coincidence cells. Most ran on the learned potential NEP89, and the learned potential PET-MAD ranked the best. The first two searches, which were independent, ended on the same energy. r²SCAN relaxed 3 candidates, and this is the lowest that ended soundly, or the simplest within 0.003 J/m² plus 0.7% of it. The cut is the weakest that the potential found among 60 flat and wavy ones, with the two weakest compared in r²SCAN.", "lab_check": "This sort missed its lab check, of clean boundaries in metals. The median of three of our higher-energy boundaries stood for a polycrystal. The energies were measured hot, and ours are at 0 K. Works of separation are unchecked.", "our_tests": "These are of samples from all our crystals. Of 62 boundaries searched again, about three times as long and from other seeds, 4 fell by 3 to 5% in energy and no other by over 1%. In 30, grains 1.7 times as thick changed the energy by 1.3% on average (at most 6.5%), and the excess volume by 0.03 Å (10% of its mean). Relaxing 13 again, with no symmetry and the program's own tolerances and test for saddles, left 12 within 0.5%, while one grain of the other transformed. On six, VASP's r²SCAN was within 3% of our DFT code's in the work of separation, and in the energy within 4%, or 0.003 J/m² for a twin of 0.02.", "geometry": {"relation": "The upper grain is the lower one turned by 180° about the boundary's normal.", "disorientation_deg": 72, "lower_grain's_directions": {"x": "[1-210]", "y": "[50-5-4]"}, "r²SCAN_lattice_constants_A": [2.704, 2.704, 4.262], "in_series": ["symmetric tilt about [1-210], at 72° (the tilt angle, which is 0° on (0001))"]}, "boundary_energy_J_m2": {"r²SCAN": 1.592, "PBEsol": 1.659, "RPBE": 1.439}, "work_of_separation_J_m2": {"r²SCAN": 5.14, "PBEsol": 5.56, "RPBE": 4.32}, "agreement": "The methods agree on the sign of the boundary's energy, and span 14% of r²SCAN's value. The methods agree on the sign of the work of separation, and span 24% of r²SCAN's value.", "r²SCAN_form": {"about": "A bond joins atoms within 3.24 Å. An atom is disturbed if its nearest shells, of twelve or more atoms, lie, as a root mean square, over a tenth of the shortest bond from their places in either grain. A hole's radius is the distance from its middle to the nearest nucleus. Counts are for one boundary.", "excess_volume_A3_per_A2": 0.17, "repeat_in_coincidence_cells": 1, "repeat's_area_A2": 39.2, "the_boundary's_plane_is": "a mirror", "disturbed_atoms_per_nm2": 20.4, "net_bonds_missing_per_nm2": 2.6, "bonds_cut_in_separation_per_nm2": 56.2, "shortest_distances_A": {"bicrystal": {"Ru–Ru": 2.51}, "bulk": {"Ru–Ru": 2.64}}, "roomiest_hole's_radius_A": {"bicrystal": 2.08, "bulk": 1.89}}, "r²SCAN_sites": {"about": "The 12 most disturbed of the boundary's unlike sites, and then the bulk's.", "columns": ["element", "height_over_the_boundary_A", "in_each_repeat", "bonds", "shortest_bond_A", "mean_bond_A", "voronoi_volume_A3", "bader_charge_e"], "rows": [["Ru", 0.0, 1, 12, 2.7, 2.76, 15.0, 0.0], ["Ru", 0.0, 1, 12, 2.6, 2.64, 13.0, -0.01], ["Ru", 0.0, 1, 11, 2.51, 2.6, 12.8, -0.02], ["Ru", 1.3, 2, 11, 2.6, 2.65, 13.9, 0.0], ["Ru", 0.0, 1, 13, 2.62, 2.83, 15.2, 0.02], ["Ru", 1.98, 2, 12, 2.51, 2.7, 13.6, 0.0], ["Ru", 2.35, 2, 12, 2.63, 2.72, 14.1, -0.03], ["Ru", 2.96, 2, 12, 2.57, 2.72, 14.1, -0.02], ["Ru", 1.35, 2, 12, 2.65, 2.74, 14.5, 0.01], ["Ru", 3.91, 2, 12, 2.6, 2.68, 13.6, 0.01], ["Ru", 3.8, 2, 12, 2.6, 2.71, 14.0, 0.0], ["Ru", 4.53, 2, 12, 2.55, 2.68, 13.5, 0.01], ["Ru", "bulk", null, 12, 2.64, 2.67, 13.5, 0.0]]}, "r²SCAN_other_forms": [{"repeat_in_coincidence_cells": 1, "boundary_energy_J_m2": 1.587, "excess_volume_A3_per_A2": 0.18}, {"repeat_in_coincidence_cells": 1, "boundary_energy_J_m2": 1.616, "excess_volume_A3_per_A2": 0.19}], "r²SCAN_structure": {"about": "The relaxed bicrystal, in Cartesian Å. One boundary lies at z = 12.57, and the other at about 0.", "cell": [[2.704, 0.0, 0.0], [-1.352, 14.484, 0.0], [0.0, 0.0, 25.145]], "atoms": ["Ru 1.35 11.91 0.00", "Ru 1.35 8.10 0.00", "Ru 0.00 3.76 0.00", "Ru 0.00 0.05 0.00", "Ru 1.35 1.90 1.28", "Ru 1.35 5.61 1.30", "Ru 0.00 10.08 1.35", "Ru 0.00 13.80 1.98", "Ru 0.00 7.60 2.35", "Ru 0.00 3.80 2.60", "Ru 1.35 11.85 2.96", "Ru 0.00 1.25 3.36", "Ru 1.35 9.39 3.80", "Ru 1.35 5.71 3.91", "Ru 0.00 13.83 4.53", "Ru 1.35 3.18 4.74", "Ru 0.00 7.57 5.16", "Ru 0.00 11.31 5.16", "Ru 0.00 1.27 5.93", "Ru 0.00 5.05 6.08", "Ru 1.35 9.43 6.49", "Ru 1.35 13.21 6.65", "Ru 1.35 3.18 7.41", "Ru 1.35 6.91 7.41", "Ru 0.00 11.30 7.83", "Ru 1.35 0.65 8.04", "Ru 0.00 8.77 8.67", "Ru 0.00 5.10 8.77", "Ru 1.35 13.23 9.21", "Ru 0.00 2.64 9.61", "Ru 1.35 10.68 9.97", "Ru 1.35 6.88 10.22", "Ru 1.35 0.69 10.59", "Ru 1.35 4.40 11.22", "Ru 0.00 8.87 11.27", "Ru 0.00 12.58 11.29", "Ru 0.00 2.57 12.57", "Ru 0.00 6.39 12.57", "Ru 1.35 10.72 12.57", "Ru 1.35 14.44 12.57", "Ru 0.00 12.58 13.86", "Ru 0.00 8.87 13.88", "Ru 1.35 4.40 13.92", "Ru 1.35 0.69 14.56", "Ru 1.35 6.88 14.93", "Ru 1.35 10.68 15.17", "Ru 0.00 2.64 15.53", "Ru 1.35 13.23 15.94", "Ru 0.00 5.10 16.38", "Ru 0.00 8.77 16.48", "Ru 1.35 0.65 17.10", "Ru 0.00 11.30 17.31", "Ru 1.35 6.91 17.73", "Ru 1.35 3.18 17.74", "Ru 1.35 13.21 18.50", "Ru 1.35 9.43 18.65", "Ru 0.00 5.05 19.07", "Ru 0.00 1.27 19.22", "Ru 0.00 11.31 19.98", "Ru 0.00 7.57 19.99", "Ru 1.35 3.18 20.40", "Ru 0.00 13.83 20.62", "Ru 1.35 5.71 21.24", "Ru 1.35 9.39 21.34", "Ru 0.00 1.25 21.78", "Ru 1.35 11.85 22.18", "Ru 0.00 3.80 22.54", "Ru 0.00 7.60 22.79", "Ru 0.00 13.80 23.16", "Ru 0.00 10.08 23.80", "Ru 1.35 5.61 23.84", "Ru 1.35 1.90 23.86"]}, "notes_on_the_results": {"doubts": ["In r²SCAN the cleaved cell is spin-polarised."]}, "run_times": ["search for the boundary's low forms, on the learned potential NEP89 (in LAMMPS) and the learned potential PET-MAD, 4 runs: 822 to 969 s each on 16 vCPUs (AMD EPYC).", "r²SCAN relaxation of the bulk, in our DFT code (2 atoms): 21 s on 16 vCPUs (AMD EPYC).", "r²SCAN relaxation of one form of the boundary, with single points of it and of the perfect crystal, in our DFT code, 3 runs (66 to 72 atoms): 227 to 299 s each on 16 vCPUs (AMD EPYC).", "r²SCAN single points of the bicrystal and the perfect crystal, in our DFT code, 3 runs (66 to 72 atoms): 1,213 to 1,773 s each on 16 vCPUs (AMD EPYC).", "search for the weakest cut, on the learned potential PET-MAD (72 atoms): 53 s on 16 vCPUs (Intel Xeon).", "r²SCAN relaxation and single point of the cleaved cell, in our DFT code, 2 runs (72 atoms): 3,351 to 14,461 s each on 16 vCPUs (AMD EPYC).", "PBEsol relaxation of the bulk, in our DFT code (2 atoms): 17 s on 16 vCPUs (AMD EPYC).", "PBEsol single points of the bicrystal and the perfect crystal, in our DFT code (72 atoms): 555 s on 16 vCPUs (AMD EPYC).", "PBEsol single point of the cleaved cell, in our DFT code (72 atoms): 1,415 s on 16 vCPUs (AMD EPYC).", "RPBE relaxation of the bulk, in our DFT code (2 atoms): 17 s on 16 vCPUs (AMD EPYC).", "RPBE single points of the bicrystal and the perfect crystal, in our DFT code (72 atoms): 541 s on 16 vCPUs (AMD EPYC).", "RPBE single point of the cleaved cell, in our DFT code (72 atoms): 1,558 s on 16 vCPUs (AMD EPYC)."]}